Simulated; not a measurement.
{"formula": "Y5Co2Bi", "space_group": "I4/mcm", "property": "orbital make-up of the electronic states", "method": {"name": "r²SCAN, with Löwdin's projections of the states", "program": "our DFT code", "known_error": "In our tests on 61 crystals, our DFT code and VASP agreed within 0.05 eV on a centre and 1 point on a share nine times in ten, but another choice of orbitals often changes a share by 10 to 60% of itself, and typically moves a centre by 0.1 eV, or by 0.3 for an early metal's d and 0.7 for a metal's p."}, "notes": ["Our DFT code projects the states on free atoms' orbitals, made orthogonal by Löwdin's method, and our own script averages over energy, so counts and shares are approximate.", "A shell's centre is the mean energy of the middle 80% of its filled states, over all its element's atoms, and its marks are the means around their 10% and 90% points. Its count includes its share of the bonds, so a formally empty shell has one too.", "Energies are from the Fermi level, and states are counted down to −12 eV, or −17 for Y 4d, Bi 6s and Bi 6p. A shell may have gaps between its marks, so its centre is a mean and needn't be a level. Weight in a distant band can pull a mark far out, and the centre too.", "Densities of states are of both spins, and are converged to about 5%, except beside narrow peaks and in dips. Those at the Fermi level are averaged over about 0.1 eV, so beside a steep edge they take in its tail.", "The rest of the states lies in shells that aren't named, such as most elements' outer s, or in no orbital, as between the atoms. Most metals' empty p shells aren't projected on, so their neighbours' counts and shares take in part of that weight.", "The d shell of Y is wide enough to take in part of the neighbours' states, so its weight in the filled states and at the Fermi level can be too high.", "These states are calculated without spin–orbit coupling, which would split Bi 6p.", "The remaining notes are on the crystal's structure and ground state.", "r²SCAN puts the magnetic metals Cr, Fe and Co too low in energy beside many of their compounds, so one that has been made can seem unstable, most of all where that element is among its competing phases.", "r²SCAN can give a metal moments that are too large, or that the real one lacks, and can choose the wrong order."], "caution": "The crystal's structure or ground state is in some doubt; see the notes after the results.", "values": {"filled_shells": {"Y 4d": {"electrons_per_atom": 2.1, "centre_eV": -1.61, "lower_mark_eV": -3.5, "upper_mark_eV": -0.3}, "Co 3d": {"electrons_per_atom": 7.8, "centre_eV": -1.76, "lower_mark_eV": -2.6, "upper_mark_eV": -0.7}, "Bi 6s": {"electrons_per_atom": 1.6, "centre_eV": -11.35, "lower_mark_eV": -11.4, "upper_mark_eV": -10.0}, "Bi 6p": {"electrons_per_atom": 3.9, "centre_eV": -2.97, "lower_mark_eV": -4.1, "upper_mark_eV": -1.2}}, "states_at_the_fermi_level_per_eV_per_atom": 0.51, "mean_states_per_eV_per_atom_in_ranges_from_the_fermi_level": {"−1.5 to 0 eV": 1.11, "−0.3 to 0 eV": 0.83, "0 to 0.3 eV": 0.63, "0 to 1.5 eV": 1.01}, "shares_at_the_fermi_level_percent": {"Y 4d": 60, "Co 3d": 20, "Bi 6p": 3, "the rest": 16}, "states_at_the_fermi_level_per_eV_per_atom_of_its_element": {"Y 4d": 0.5, "Co 3d": 0.42, "Bi 6s": 0.009, "Bi 6p": 0.14}}, "structure": {"cell": {"a": 7.806, "c": 13.296}, "sites": [["Y", "4c", 0, 0, 0], ["Y", "16l", 0.1542, 0.6542, 0.1333], ["Co", "8h", 0.3649, 0.8649, 0], ["Bi", "4a", 0, 0, 0.25]], "relaxed_in": "r²SCAN", "starting_structure": "a calculated one, made by putting other elements into a structure from the Materials Project or the Crystallography Open Database and relaxing it with the learned potential PET-OMat"}, "ground_state": {"method": "r²SCAN", "program": "our DFT code", "energy_above_hull_meV_per_atom": 55, "magnetic_order": "antiferromagnetic"}, "notes_on_the_results": {"notes": ["Within 1.5 eV of the Fermi level the density of states, per eV and atom and averaged over about 0.1 eV, is highest (1.86) at −1.05 eV. It stays above half of that from −1.33 to −0.43 eV. Within 1.5 eV of the Fermi level it is lowest (0.47) at +0.05 eV.", "The remaining notes are on the crystal's structure and ground state.", "In its magnetic order, a distortion shifts atoms by up to 0.02 Å, which is averaged out in the structure that is given."]}, "run_times": {"this_property": ["Our DFT code, r²SCAN single point with density of states (32 atoms, 100 k-points, 384-point k-mesh for the density of states, spin-polarised): 15 min on 16 vCPUs (AMD EPYC)."]}}